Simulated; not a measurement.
{"formula": "AgInTe2", "space_group": "I-42d", "property": "quasiparticle band gap", "method": {"name": "G₀W₀ from r²SCAN with the DFT code's correction for the incomplete basis, without phonons or spin–orbit coupling, but for the values that name the coupling", "program": "The DFT code, with the basis correction from", "known_error": "In our tests on 29 compounds of Ag, G₀W₀ from r²SCAN with the basis correction and the self-energy's diagonal alone missed 16 measured band gaps by 0.2 eV on average (by 7% in the median) and by 0.4 at worst, and was too wide in 4 and too narrow in 12. It lay from 0.27 eV below to 0.70 eV above the 13 measured optical gaps, which excitons can lower, and differed from them by 9% in the median. Spin–orbit coupling was included in those tests."}, "notes": ["For the gap with spin–orbit coupling, each band edge is moved as the coupling moves it in r²SCAN."], "values": {"band_gap_eV": 1.11, "gap_type": "direct", "valence_top_at": "Γ", "conduction_bottom_at": "Γ", "least_direct_gap_eV": 1.11, "numerical_error_eV": 0.25, "quasiparticle_weight_at_valence_top": 0.74, "quasiparticle_weight_at_conduction_bottom": 0.77, "gap_between_the_same_states_in_r²SCAN_eV": 0.59, "gap_between_the_same_states_with_bare_exchange_eV": 5.9, "band_gap_with_spin_orbit_eV": 0.93, "least_direct_gap_with_spin_orbit_eV": 0.93}, "measured": ["The measured band gap is 1.04 eV, at an unstated temperature, taken here to be of the form with space group I-42d (quoted by Ghosh et al., arXiv:2401.16805, 2024).", "A measured gap includes the effects of vibrations and of spin–orbit coupling, which usually narrow it, and an optical one is lower again by the exciton's binding. Where the gap is indirect, a value that isn't said to be direct or indirect may be the lowest direct gap.", "Measured: band gap 0.99 eV (300 K, indirect, absorption).", "Measured: band gap 1.04 eV.", "Measured: band gap 0.95 eV (chalcopyrite).", "Measured: smallest direct gap 1.12 eV (300 K, absorption)."], "structure": {"cell": {"a": 6.476, "c": 12.758}, "sites": [["Ag", "4a", 0, 0, 0], ["In", "4b", 0, 0, 0.5], ["Te", "8d", 0.2457, 0.25, 0.125]], "relaxed_in": "r²SCAN+rVV10", "starting_structure": "a measured one from the Crystallography Open Database"}, "ground_state": {"method": "r²SCAN+rVV10", "program": "dft", "energy_above_hull_meV_per_atom": 0, "band_gap_eV": 0.56, "band_gap_with_spin_orbit_eV": 0.37, "magnetic_order": "none"}, "notes_on_the_results": {"notes": ["G₀W₀ starts from r²SCAN without rVV10, whose gap on this structure is 0.59 eV.", "On 75 k-points, with the screening and the empty bands cut off at 100 eV, G₀W₀'s gap is an unconverged 0.90 eV between the final edge states. Extrapolating the mesh, from 32 and 75 points, changes that by +0.06 eV. The DFT code's own correction for the incomplete basis, taken from two further runs on that finer mesh, one without it and one with it and with the program's own choice of bands and screening cutoff, changes it by +0.15 eV. The numerical error is about ±0.25 eV, mostly from the basis. The basis's share of that error isn't measured for this crystal, but is taken as 40% of the correction, and at least 0.25 eV.", "The compact d levels of Ag converge very slowly with the basis in GW, so where they form a band edge, the gap rests on the DFT code's correction for that basis, and may be off by a few tenths of an eV.", "As is usual, this G₀W₀ takes only the self-energy's diagonal, and linearises the quasiparticle equation. The weights Z are from the runs without the basis correction.", "The DFT code gives the quasiparticle levels and their correction for the basis, and our own scripts extrapolate them in k-points and interpolate them onto a denser mesh of k-points."]}, "run_times": {"this_property": ["G₀W₀@r²SCAN quasiparticle energies with their ground state, 2 runs (8 atoms, 672 bands, 100 eV screening cutoff): 28 s (32 k-points) and 48 s (75 k-points) on 16 vCPUs.", "r²SCAN+rVV10 single point with band energies (8 atoms, 5×5×5 k-mesh, bands at 15 k-points): 18 s on 4 vCPUs (AMD EPYC).", "G₀W₀@r²SCAN quasiparticle energies without the basis correction, with their ground state (8 atoms, 75 k-points, 672 bands, 100 eV screening cutoff): 2.7 min on 4 vCPUs (Intel Xeon).", "G₀W₀@r²SCAN quasiparticle energies with the basis correction, with their ground state (8 atoms, 75 k-points, 403 bands, 100 eV screening cutoff): 1.8 min on 4 vCPUs (Intel Xeon).", "r²SCAN single point, 2 runs (8 atoms): 7 s (32 k-points) and 9 s (147 k-points) on 4 vCPUs (Intel Xeon 6975P-C).", "r²SCAN single point with band energies, 2 runs (8 atoms, 5×5×5 k-mesh): 8 s (bands at 3 k-points) and 17 s (bands at 61 k-points) on 4 vCPUs.", "r²SCAN+SOC single point with band energies (8 atoms, 75 k-points, with a search for the band edges over many further k-points): 20 s on 16 vCPUs (AMD EPYC).", "Together these used 47 vCPU-minutes."]}}